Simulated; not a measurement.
{"formula": "NaCrSeS", "space_group": "R3m", "property": "relaxed structure and formation energy", "method": {"name": "r²SCAN", "program": "dft", "known_error": "On compounds other than oxides and halides in our tests, it missed measured formation enthalpies by 0.06 eV per atom and volumes by 1.6% on average. Its competing phases and elements may have used any of our builds. Put on one zero, their energies agreed within 0.13 meV per atom in nine of ten, but about one magnetic run in fifty ended in another state."}, "notes": ["A learned potential took the relaxation's first steps, and DFT finished it. No distortion of lower symmetry was looked for, except any that an order of spins or orbitals brings, so the crystal may be unstable against one.", "The hull is built from a list of measured and predicted phases of these elements, in the same method. Most of those were relaxed by a learned potential and then loosely by DFT, which in a few left the potential's cell as it was.", "In our tests the cohesive energies of 22 transition metals missed by 0.4 eV per atom on average, and a compound carries its elements' errors in proportion.", "Our list of phases has no other structure of this formula, so none was compared.", "r²SCAN can choose the wrong magnetic order, or give one to a crystal that really has none."], "caution": "Some of these results are doubtful; see the notes after them.", "structure": {"cell": {"a": 3.666, "c": 19.843}, "sites": [["Na", "3a", 0, 0, 0], ["Cr", "3a", 0, 0, 0.4909], ["Se", "3a", 0, 0, 0.2284], ["S", "3a", 0, 0, 0.7606]], "relaxed_in": "r²SCAN", "before_relaxation": {"source": "a calculated one from the Open Quantum Materials Database", "space_group": "R3m", "cell": {"a": 3.677, "c": 19.766}, "sites": [["Na", "3a", 0, 0, 0], ["Cr", "3a", 0, 0, 0.4902], ["Se", "3a", 0, 0, 0.2281], ["S", "3a", 0, 0, 0.7609]]}}, "values": {"formation_energy_eV_per_atom": -1.18, "energy_above_hull_meV_per_atom": 7, "cohesive_energy_eV_per_atom": 3.69, "band_gap_eV": 1.39, "gap_is_direct": false, "least_direct_gap_eV": 1.68, "density_g_per_cm3": 4.01, "volume_Å3_per_atom": 19.25, "magnetic_order": "ferromagnetic", "kind_of_order_is_decided_in_this_method": false, "net_moment_μB_per_formula_unit": 3.0, "dimensions_of_bonding": 3, "is_polar": true, "nearest_neighbours_Å": {"Cr–S": 2.46, "Cr–Se": 2.54, "Na–S": 2.82}, "neighbours": {"Na": "3 S at 2.82 Å and 3 Se at 2.97 Å [NaS₃Se₃ octahedron, angles 76 to 101°]", "Cr": "3 S at 2.46 Å and 3 Se at 2.54 Å [CrS₃Se₃ octahedron, angles 86 to 96°]", "Se": "3 Cr at 2.54 Å and 3 Na at 2.97 Å", "S": "3 Cr at 2.46 Å and 3 Na at 2.82 Å"}, "shortest_distances_of_other_pairs_Å": {"Na–Na": 3.67, "Cr–Cr": 3.67, "Na–Cr": 3.78}, "lowest_mixture_of_other_formulas": [{"formula": "NaCrS2", "space_group": "R-3m", "share_of_atoms": 0.5, "formation_energy_eV_per_atom": -1.269, "structure_is_from": "the Materials Project"}, {"formula": "NaCrSe2", "space_group": "R-3m", "share_of_atoms": 0.5, "formation_energy_eV_per_atom": -1.105, "structure_is_from": "the Materials Project"}], "energy_above_that_mixture_meV_per_atom": 7}, "notes_on_the_results": {"notes": ["Through its 3 Se and 3 S, Na shares edges with 6 Na and 6 Cr, and corners with 6 Cr. Through its 3 Se and 3 S, Cr shares edges with 6 Na and 6 Cr, and corners with 6 Na.", "The formation energy is relative to bcc Na, antiferromagnetic bcc Cr, trigonal Se and orthorhombic S₈.", "The magnetic order is undecided, since the lowest states are too close to rank with confidence.", "The gap depends on the order: in r²SCAN and on the same k-points, another state, with opposed spins and no net moment, has a gap that is 0.20 eV wider.", "The band gap is indirect, from Γ to a point near k = (0.26, 0, 0.99). Both edges of the gap belong to the majority spin. The least direct gap within one spin lies at a point near k = (0.22, 0, 0.89). Here k is in the reciprocal axes of the conventional cell.", "Without a U, the gap in r²SCAN of a compound with moments on an open d shell can be several times too narrow."]}, "run_times": {"relaxation_and_ground_state": ["The learned potential PET-OMat, first guess at the structure, which DFT may not use (4 atoms): 7 s on 4 vCPUs (Intel Xeon).", "r²SCAN single point, 16 runs: from 3 s (4 atoms, 81 k-points, light settings) to 10 s (16 atoms, 32 k-points, spin-polarised, light settings) on 4 vCPUs (AMD EPYC), summing to 94 s.", "r²SCAN single point (16 atoms, 64 k-points, spin-polarised, light settings): 4 s on 16 vCPUs (AMD EPYC).", "r²SCAN relaxation (4 atoms, 196 k-points, spin-polarised, 6 steps): 10 s on 4 vCPUs (AMD EPYC).", "r²SCAN single point with band energies, 3 runs (4 atoms, 512 k-points, spin-polarised): from 9 s (bands at 23 k-points) to 12 s (bands at 98 k-points) on 4 vCPUs (AMD EPYC), summing to 30 s.", "Together these used 10 vCPU-minutes."]}}